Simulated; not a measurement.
{"material": "Si₀.₄₃₇₅Ge₀.₅₆₂₅/Si₀.₈₁₂₅Ge₀.₁₂₅Sn₀.₀₆₂₅ on Si₀.₇₅Ge₀.₂₅(001)", "family": "junctions of silicon, germanium and tin", "design": {"substrate": "Si0.75Ge0.25", "face": "001", "first": "Si0.4375Ge0.5625", "second": "Si0.8125Ge0.125Sn0.0625"}, "junction": "Si₀.₄₃₇₅Ge₀.₅₆₂₅/Si₀.₈₁₂₅Ge₀.₁₂₅Sn₀.₀₆₂₅ on Si₀.₇₅Ge₀.₂₅(001)", "substrate": "Si0.75Ge0.25", "face": "001", "method": "VASP. Each layer is strained to the substrate's lattice and relaxed in r²SCAN+rVV10. Its band edges are HSE06's, plus the shift that spin–orbit coupling gives the valence edge in r²SCAN. A superlattice of the two, relaxed in r²SCAN, lines them up. An alloy's conduction edge is the centre of its lowest unfolded valley. Its valence edge comes from the centre of its cell's three top levels, split again by the standard three-band formula, with its parents' calculated splitting under this strain and the cell's own strength of spin–orbit coupling.", "check_against_measurements": {"summary": "Against 19 measured junctions on (001), the barrier for holes missed by 0.10 eV on average, which passed narrowly. Most were measured by only one laboratory each, 17 have pure silicon as one side, and only three differ in tin, by up to 10%. The four barriers for electrons all join silicon to alloys with at most 35% germanium, so those in germanium-rich or tin alloys are unchecked, as are junctions of germanium with its tin alloys, the (110) face and the gaps.", "properties": {"barrier for holes": {"bar": "met", "least_change_taken_as_resolved": "0.2 eV"}, "barrier for electrons": {"bar": "missed, with only four measured junctions against the six needed, though those were 0.05 eV off on average", "least_change_taken_as_resolved": "0.2 eV"}}}, "limits": "The atoms are at rest and the interfaces abrupt. Each layer is taken as coherent and uniform, whether or not it could be grown so. This method's gaps are mostly too small, by up to about 0.3 eV in cubic III–V compounds, 0.5 in cubic II–VI ones and 0.9 in ZnO, so it can close a narrow gap that is really open. Against the centre of the top levels in cells of 256 atoms, in r²SCAN without spin–orbit coupling, an alloy's valence edge was mostly within 0.04 eV, but up to 0.12 too low in alloys of very unlike anions, whose highest, partly localised level lay up to 0.18 above it. The small cell also mixes the valleys, so the conduction edge can lie 0.3 eV above the cell's lowest level, and is then uncertain by about 0.1.", "definition": "A barrier is the step in energy that a carrier meets in passing from the first layer into the second, as the mean of the superlattice's two interfaces. For electrons it is the second layer's conduction edge less the first's, and for holes the first layer's valence edge less the second's.", "barriers_eV": {"HSE06": {"electrons": -0.175, "holes": 0.192}, "HSE06 with spin–orbit coupling": {"electrons": -0.175, "holes": 0.203}}, "alignment_as_calculated": "of type II, with electrons in the second layer and holes in the first, whose edges lie 0.68 eV apart, though its smaller barrier is near enough to zero for the method's error to change the type", "first_layer": {"material": "Si0.4375Ge0.5625", "cell": "one special quasirandom structure of 32 atoms", "unstrained_a_by_Vegards_law_A": 5.555, "mean_strain_in_plane_percent": -1.24, "strain_along_growth_axis_percent": 0.64, "mean_tensile_stress_in_plane_GPa": -1.8, "mean_bond_lengths_A": {"Ge–Ge": 2.427, "Si–Ge": 2.385, "Si–Si": 2.347}, "band_gap_eV": {"HSE06": 0.918, "HSE06 with spin–orbit coupling": 0.854}, "HSE06_valleys_above_conduction_edge_eV": {"Δ": [0.0, 0.0, 0.15], "X": [0.13, 0.14, 0.28], "L": [0.47, 0.48, 0.48, 0.46], "Γ": [1.5]}, "splitting_of_top_two_valence_bands_from_its_parents_under_this_strain_eV": 0.079, "small_cells_own_highest_level_above_the_valence_edge_eV": 0.001, "structure_before_relaxing": {"cell_A": [[7.758, 0.0, 0.0], [0.0, 7.758, 0.0], [0.0, 0.0, 11.241]], "symbols": ["Si", "Ge", "Ge", "Si", "Si", "Si", "Ge", "Si", "Ge", "Ge", "Si", "Si", "Ge", "Ge", "Si", "Ge", "Ge", "Si", "Ge", "Si", "Ge", "Si", "Ge", "Ge", "Ge", "Ge", "Si", "Ge", "Ge", "Si", "Si", "Ge"], "positions_A": [[0.0, 0.0, 0.703], [1.94, 0.0, 2.108], [1.94, 1.94, 3.513], [0.0, 1.94, 4.918], [0.0, 0.0, 6.323], [1.94, 0.0, 7.728], [1.94, 1.94, 9.134], [0.0, 1.94, 10.539], [0.0, 3.879, 0.703], [1.94, 3.879, 2.108], [1.94, 5.819, 3.513], [0.0, 5.819, 4.918], [0.0, 3.879, 6.323], [1.94, 3.879, 7.728], [1.94, 5.819, 9.134], [0.0, 5.819, 10.539], [3.879, 0.0, 0.703], [5.819, 0.0, 2.108], [5.819, 1.94, 3.513], [3.879, 1.94, 4.918], [3.879, 0.0, 6.323], [5.819, 0.0, 7.728], [5.819, 1.94, 9.134], [3.879, 1.94, 10.539], [3.879, 3.879, 0.703], [5.819, 3.879, 2.108], [5.819, 5.819, 3.513], [3.879, 5.819, 4.918], [3.879, 3.879, 6.323], [5.819, 3.879, 7.728], [5.819, 5.819, 9.134], [3.879, 5.819, 10.539]]}, "structure_after_relaxing": {"cell_A": [[7.758, 0.0, 0.0], [0.0, 7.758, 0.0], [0.0, 0.0, 11.181]], "symbols": ["Si", "Ge", "Ge", "Si", "Si", "Si", "Ge", "Si", "Ge", "Ge", "Si", "Si", "Ge", "Ge", "Si", "Ge", "Ge", "Si", "Ge", "Si", "Ge", "Si", "Ge", "Ge", "Ge", "Ge", "Si", "Ge", "Ge", "Si", "Si", "Ge"], "positions_A": [[-0.029, 0.014, 0.699], [1.906, -0.02, 2.101], [1.933, 1.932, 3.551], [-0.008, 1.908, 4.935], [-0.001, -0.014, 6.289], [1.907, -0.023, 7.669], [1.901, 1.899, 9.086], [-0.01, 1.908, 10.504], [-0.0, 3.865, 0.671], [1.927, 3.902, 2.13], [1.904, 5.829, 3.519], [-0.006, 5.852, 4.882], [-0.03, 3.893, 6.26], [1.927, 3.899, 7.697], [1.93, 5.854, 9.057], [-0.008, 5.854, 10.449], [3.909, -0.016, 0.726], [5.852, -0.022, 2.102], [5.826, 1.9, 3.522], [3.888, 1.926, 4.911], [3.879, 0.013, 6.318], [5.85, -0.021, 7.669], [5.857, 1.933, 9.057], [3.887, 1.928, 10.477], [3.879, 3.897, 0.699], [5.831, 3.901, 2.13], [5.856, 5.855, 3.494], [3.886, 5.831, 4.853], [3.91, 3.864, 6.289], [5.832, 3.901, 7.694], [5.828, 5.827, 9.031], [3.886, 5.832, 10.418]]}}, "second_layer": {"material": "Si0.8125Ge0.125Sn0.0625", "cell": "one special quasirandom structure of 32 atoms", "unstrained_a_by_Vegards_law_A": 5.528, "mean_strain_in_plane_percent": -0.76, "strain_along_growth_axis_percent": 0.42, "mean_tensile_stress_in_plane_GPa": -1.1, "mean_bond_lengths_A": {"Ge–Ge": 2.455, "Ge–Sn": 2.563, "Si–Ge": 2.385, "Si–Si": 2.358, "Si–Sn": 2.525}, "band_gap_eV": {"HSE06": 0.936, "HSE06 with spin–orbit coupling": 0.883}, "HSE06_valleys_above_conduction_edge_eV": {"Δ": [0.0, 0.0, 0.08], "X": [0.03, 0.03, 0.21], "L": [0.86, 0.86, 0.84, 0.86], "Γ": [1.97]}, "splitting_of_top_two_valence_bands_from_its_parents_under_this_strain_eV": 0.053, "small_cells_own_highest_level_above_the_valence_edge_eV": 0.051, "structure_before_relaxing": {"cell_A": [[7.758, 0.0, 0.0], [0.0, 7.758, 0.0], [0.0, 0.0, 11.136]], "symbols": ["Sn", "Si", "Si", "Sn", "Si", "Si", "Si", "Ge", "Si", "Si", "Si", "Si", "Si", "Si", "Si", "Si", "Ge", "Si", "Si", "Ge", "Si", "Si", "Si", "Ge", "Si", "Si", "Si", "Si", "Si", "Si", "Si", "Si"], "positions_A": [[0.0, 0.0, 0.696], [1.94, 0.0, 2.088], [1.94, 1.94, 3.48], [0.0, 1.94, 4.872], [0.0, 0.0, 6.264], [1.94, 0.0, 7.656], [1.94, 1.94, 9.048], [0.0, 1.94, 10.44], [0.0, 3.879, 0.696], [1.94, 3.879, 2.088], [1.94, 5.819, 3.48], [0.0, 5.819, 4.872], [0.0, 3.879, 6.264], [1.94, 3.879, 7.656], [1.94, 5.819, 9.048], [0.0, 5.819, 10.44], [3.879, 0.0, 0.696], [5.819, 0.0, 2.088], [5.819, 1.94, 3.48], [3.879, 1.94, 4.872], [3.879, 0.0, 6.264], [5.819, 0.0, 7.656], [5.819, 1.94, 9.048], [3.879, 1.94, 10.44], [3.879, 3.879, 0.696], [5.819, 3.879, 2.088], [5.819, 5.819, 3.48], [3.879, 5.819, 4.872], [3.879, 3.879, 6.264], [5.819, 3.879, 7.656], [5.819, 5.819, 9.048], [3.879, 5.819, 10.44]]}, "structure_after_relaxing": {"cell_A": [[7.758, 0.0, 0.0], [0.0, 7.758, 0.0], [0.0, 0.0, 11.102]], "symbols": ["Sn", "Si", "Si", "Sn", "Si", "Si", "Si", "Ge", "Si", "Si", "Si", "Si", "Si", "Si", "Si", "Si", "Ge", "Si", "Si", "Ge", "Si", "Si", "Si", "Ge", "Si", "Si", "Si", "Si", "Si", "Si", "Si", "Si"], "positions_A": [[-0.0, -0.021, 0.711], [2.048, -0.028, 2.18], [2.048, 1.966, 3.383], [0.0, 1.939, 4.859], [0.0, -0.119, 6.339], [1.955, -0.031, 7.654], [1.955, 1.959, 8.949], [-0.0, 2.053, 10.307], [-0.0, 3.91, 0.696], [1.957, 3.912, 2.054], [1.957, 5.797, 3.518], [0.0, 5.814, 4.873], [0.0, 3.993, 6.336], [1.97, 3.906, 7.624], [1.97, 5.795, 9.02], [0.0, 5.71, 10.312], [3.879, -0.051, 0.688], [5.711, -0.028, 2.18], [5.71, 1.966, 3.383], [3.879, 1.963, 4.885], [3.879, -0.029, 6.258], [5.803, -0.031, 7.654], [5.803, 1.959, 8.949], [3.879, 1.964, 10.388], [3.879, 3.923, 0.684], [5.802, 3.912, 2.054], [5.802, 5.797, 3.518], [3.879, 5.8, 4.887], [3.879, 3.911, 6.26], [5.789, 3.906, 7.624], [5.789, 5.795, 9.02], [3.879, 5.789, 10.388]]}}, "superlattice_before_relaxing": {"cell_A": [[7.758, 0.0, 0.0], [0.0, 7.758, 0.0], [0.0, 0.0, 33.424]], "symbols": ["Si", "Ge", "Ge", "Si", "Si", "Si", "Ge", "Si", "Ge", "Ge", "Si", "Si", "Ge", "Ge", "Si", "Ge", "Ge", "Si", "Ge", "Si", "Ge", "Si", "Ge", "Ge", "Ge", "Ge", "Si", "Ge", "Ge", "Si", "Si", "Ge", "Si", "Ge", "Ge", "Si", "Ge", "Ge", "Si", "Si", "Ge", "Si", "Ge", "Si", "Ge", "Ge", "Si", "Ge", "Sn", "Si", "Si", "Sn", "Si", "Si", "Si", "Ge", "Si", "Si", "Si", "Si", "Si", "Si", "Si", "Si", "Ge", "Si", "Si", "Ge", "Si", "Si", "Si", "Ge", "Si", "Si", "Si", "Si", "Si", "Si", "Si", "Si", "Sn", "Si", "Si", "Sn", "Si", "Si", "Si", "Si", "Ge", "Si", "Si", "Ge", "Si", "Si", "Si", "Si"], "positions_A": [[7.73, 0.014, 0.699], [1.906, 7.738, 2.101], [1.933, 1.932, 3.551], [7.751, 1.908, 4.935], [7.757, 7.745, 6.289], [1.907, 7.736, 7.669], [1.901, 1.899, 9.086], [7.749, 1.908, 10.504], [7.758, 3.865, 0.671], [1.927, 3.902, 2.13], [1.904, 5.829, 3.519], [7.752, 5.852, 4.882], [7.729, 3.893, 6.26], [1.927, 3.899, 7.697], [1.93, 5.854, 9.057], [7.751, 5.854, 10.449], [3.909, 7.742, 0.726], [5.852, 7.736, 2.102], [5.826, 1.9, 3.522], [3.888, 1.926, 4.911], [3.879, 0.013, 6.318], [5.85, 7.737, 7.669], [5.857, 1.933, 9.057], [3.887, 1.928, 10.477], [3.879, 3.897, 0.699], [5.831, 3.901, 2.13], [5.856, 5.855, 3.494], [3.886, 5.831, 4.853], [3.91, 3.864, 6.289], [5.832, 3.901, 7.694], [5.828, 5.827, 9.031], [3.886, 5.832, 10.418], [7.73, 0.014, 11.88], [1.906, 7.738, 13.282], [1.933, 1.932, 14.732], [7.751, 1.908, 16.115], [7.758, 3.865, 11.852], [1.927, 3.902, 13.311], [1.904, 5.829, 14.7], [7.752, 5.852, 16.063], [3.909, 7.742, 11.907], [5.852, 7.736, 13.282], [5.826, 1.9, 14.702], [3.888, 1.926, 16.092], [3.879, 3.897, 11.879], [5.831, 3.901, 13.31], [5.856, 5.855, 14.674], [3.886, 5.831, 16.034], [7.758, 7.738, 17.482], [2.048, 7.731, 18.951], [2.048, 1.966, 20.154], [0.0, 1.939, 21.63], [0.0, 7.64, 23.11], [1.955, 7.727, 24.425], [1.955, 1.959, 25.72], [7.758, 2.053, 27.078], [0.0, 3.91, 17.467], [1.957, 3.912, 18.824], [1.957, 5.797, 20.289], [0.0, 5.814, 21.644], [0.0, 3.993, 23.107], [1.97, 3.906, 24.395], [1.97, 5.795, 25.791], [0.0, 5.71, 27.082], [3.879, 7.708, 17.459], [5.711, 7.731, 18.951], [5.71, 1.966, 20.154], [3.879, 1.963, 21.655], [3.879, 7.729, 23.029], [5.803, 7.727, 24.425], [5.803, 1.959, 25.72], [3.879, 1.964, 27.159], [3.879, 3.923, 17.455], [5.802, 3.912, 18.824], [5.802, 5.797, 20.289], [3.879, 5.8, 21.657], [3.879, 3.911, 23.031], [5.789, 3.906, 24.395], [5.789, 5.795, 25.791], [3.879, 5.789, 27.159], [7.758, 7.738, 28.584], [2.048, 7.731, 30.053], [2.048, 1.966, 31.256], [0.0, 1.939, 32.732], [0.0, 3.91, 28.569], [1.957, 3.912, 29.926], [1.957, 5.797, 31.391], [0.0, 5.814, 32.746], [3.879, 7.708, 28.561], [5.711, 7.731, 30.053], [5.71, 1.966, 31.256], [3.879, 1.963, 32.758], [3.879, 3.923, 28.557], [5.802, 3.912, 29.926], [5.802, 5.797, 31.391], [3.879, 5.8, 32.759]]}, "superlattice_after_relaxing": {"cell_A": [[7.758, 0.0, 0.0], [0.0, 7.758, 0.0], [0.0, 0.0, 33.424]], "symbols": ["Si", "Ge", "Ge", "Si", "Si", "Si", "Ge", "Si", "Ge", "Ge", "Si", "Si", "Ge", "Ge", "Si", "Ge", "Ge", "Si", "Ge", "Si", "Ge", "Si", "Ge", "Ge", "Ge", "Ge", "Si", "Ge", "Ge", "Si", "Si", "Ge", "Si", "Ge", "Ge", "Si", "Ge", "Ge", "Si", "Si", "Ge", "Si", "Ge", "Si", "Ge", "Ge", "Si", "Ge", "Sn", "Si", "Si", "Sn", "Si", "Si", "Si", "Ge", "Si", "Si", "Si", "Si", "Si", "Si", "Si", "Si", "Ge", "Si", "Si", "Ge", "Si", "Si", "Si", "Ge", "Si", "Si", "Si", "Si", "Si", "Si", "Si", "Si", "Sn", "Si", "Si", "Sn", "Si", "Si", "Si", "Si", "Ge", "Si", "Si", "Ge", "Si", "Si", "Si", "Si"], "positions_A": [[7.735, -0.121, 0.76], [1.933, 7.709, 2.117], [1.93, 1.923, 3.551], [7.749, 1.902, 4.936], [7.756, 7.747, 6.293], [1.898, 7.74, 7.674], [1.891, 1.89, 9.097], [7.747, 1.902, 10.518], [7.758, 3.986, 0.749], [1.937, 3.924, 2.177], [1.93, 5.834, 3.572], [7.75, 5.858, 4.893], [7.727, 3.891, 6.263], [1.921, 3.894, 7.712], [1.924, 5.862, 9.059], [7.75, 5.86, 10.461], [3.904, 7.726, 0.674], [5.826, 7.708, 2.105], [5.829, 1.888, 3.516], [3.889, 1.922, 4.912], [3.879, 0.028, 6.344], [5.858, 7.742, 7.675], [5.866, 1.925, 9.067], [3.887, 1.908, 10.469], [3.879, 3.919, 0.739], [5.821, 3.922, 2.175], [5.827, 5.862, 3.54], [3.887, 5.832, 4.917], [3.911, 3.849, 6.315], [5.838, 3.895, 7.71], [5.834, 5.834, 9.032], [3.887, 5.855, 10.408], [7.726, 0.018, 11.904], [1.899, 7.744, 13.312], [1.958, 1.969, 14.729], [7.754, 2.059, 16.065], [7.758, 3.863, 11.852], [1.957, 3.902, 13.266], [1.914, 5.797, 14.679], [7.755, 5.705, 16.011], [3.911, 7.743, 11.936], [5.857, 7.743, 13.321], [5.804, 1.943, 14.708], [3.886, 1.96, 16.143], [3.879, 3.898, 11.819], [5.801, 3.901, 13.265], [5.846, 5.819, 14.66], [3.884, 5.797, 16.027], [7.76, 7.747, 17.502], [2.047, 7.728, 18.972], [2.049, 1.966, 20.166], [0.001, 1.938, 21.636], [0.001, 7.638, 23.108], [1.955, 7.726, 24.418], [1.954, 1.958, 25.707], [7.759, 2.05, 27.062], [-0.005, 3.897, 17.495], [1.961, 3.911, 18.837], [1.959, 5.793, 20.299], [0.001, 5.812, 21.648], [0.0, 3.993, 23.106], [1.968, 3.906, 24.39], [1.969, 5.795, 25.779], [0.001, 5.713, 27.067], [3.88, 7.738, 17.487], [5.713, 7.728, 18.972], [5.711, 1.964, 20.169], [3.879, 1.963, 21.664], [3.879, 7.728, 23.03], [5.804, 7.726, 24.418], [5.805, 1.958, 25.708], [3.878, 1.967, 27.14], [3.885, 3.9, 17.471], [5.799, 3.911, 18.847], [5.8, 5.795, 20.303], [3.879, 5.798, 21.666], [3.879, 3.91, 23.034], [5.791, 3.906, 24.39], [5.79, 5.795, 25.78], [3.878, 5.786, 27.139], [7.758, 7.738, 28.57], [2.055, 7.733, 30.025], [2.049, 1.968, 31.227], [-0.004, 1.91, 32.69], [0.002, 3.91, 28.541], [1.951, 3.913, 29.901], [1.955, 5.8, 31.359], [-0.004, 5.837, 32.702], [3.879, 7.707, 28.53], [5.703, 7.734, 30.025], [5.71, 1.973, 31.218], [3.883, 1.982, 32.715], [3.877, 3.923, 28.537], [5.807, 3.914, 29.891], [5.802, 5.795, 31.351], [3.882, 5.787, 32.709]]}, "run_times": ["r²SCAN+rVV10 relaxation of a strained layer in VASP, 2 runs (32 atoms): 1,012 to 1,153 s each on 16 vCPUs (AMD EPYC).", "r²SCAN and HSE06 levels of a strained layer in VASP, 2 runs (32 atoms): 833 to 1,618 s each on 16 vCPUs (AMD EPYC).", "r²SCAN levels of a strained layer, without and with spin–orbit coupling, in VASP, 2 runs (32 atoms): 340 to 751 s each on 16 vCPUs (AMD EPYC).", "r²SCAN relaxation of the superlattice in VASP (96 atoms): 1,911 s on 60 vCPUs (AMD EPYC)."]}